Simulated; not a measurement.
{"formula": "Pd14CuGa", "space_group": "Amm2", "property": "plasma frequency and Fermi velocity", "method": {"name": "r²SCAN", "program": "The DFT code and BoltzTraP2 26.3.1", "known_error": "In our tests on 28 metals, its plasma frequencies missed the measured ones by 13% in the median and were mostly too high, most of all in the magnets Fe and FeSn, at 1.7 and 2.6 times the measured."}, "notes": ["BoltzTraP2 interpolated the bands from 7568 irreducible k-points. The sums over the Fermi surface are at 300 K, without spin–orbit coupling. The plasma frequency is Drude's, unscreened. All electrons are taken to have one mean free path λ, which isn't calculated. Correlations that make electrons heavier are left out.", "These are the figures of the magnetic order that is given, and can change much with that order."], "caution": "The crystal's structure or ground state is in some doubt; see the notes after the results.", "values": {"plasma_frequency_eV": 4.0, "rms_fermi_velocity_1e5_m_per_s": 2.91, "resistivity_times_mean_free_path_1e-16_ohm_m2": 10.9, "lowest_plasma_frequency_eV": 3.08, "highest_plasma_frequency_eV": 4.63, "resistivity_times_mean_free_path_along_best_axis_1e-16_ohm_m2": 8.19, "resistivity_times_mean_free_path_along_worst_axis_1e-16_ohm_m2": 16.8, "spin_polarisation_of_current_percent": 6}, "structure": {"cell": {"a": 8.978, "b": 5.541, "c": 9.455}, "sites": [["Pd", "2a", 0, 0, 0.0004], ["Pd", "2a", 0, 0, 0.5], ["Pd", "4c", 0.2508, 0, 0.1711], ["Pd", "4c", 0.2509, 0, 0.6702], ["Pd", "4d", 0, 0.25, 0.2519], ["Pd", "4e", 0.5, 0.2502, 0.5978], ["Pd", "8f", 0.2614, 0.249, 0.9182], ["Cu", "2b", 0.5, 0, 0.3423], ["Ga", "2b", 0.5, 0, 0.8428]], "relaxed_in": "r²SCAN", "starting_structure": "a calculated one from the Alexandria database"}, "ground_state": {"method": "r²SCAN", "program": "dft", "energy_above_hull_meV_per_atom": 31, "magnetic_order": "ferromagnetic", "kind_of_order_is_decided_in_this_method": false}, "notes_on_the_results": {"notes": ["The plasma frequency is 4.63 eV along b, 4.13 along c and 3.08 along a, with a root mean square of 4.00.", "The resistivity times λ is 8.19 × 10⁻¹⁶ Ω m² along b, 10.6 along c and 16.8 along a, with a harmonic mean of 10.9.", "The mean plasma frequency is 2.92 eV for the majority spin and 2.74 eV for the minority spin, which add in squares. In these sums the two spins have 0.20 and 0.86 states per eV and atom, with root-mean-square velocities of 4.94 and 2.21 × 10⁵ m/s. With one relaxation time, the current's spin polarisation is 6%, in favour of the majority spin.", "The remaining notes are on the crystal's structure and ground state.", "The magnetic order is undecided, since the lowest states are too close to rank with confidence. DFT often gives a metal weak moments that the real one lacks, so this one's may not be real."]}, "run_times": {"this_property": ["r²SCAN single point with band energies, 58 runs (16 atoms, 960 k-points, spin-polarised): from 84 s (bands at 160 k-points) to 6.9 min (bands at 261 k-points) on 16 vCPUs, summing to 2.6 h.", "BoltzTraP2, band interpolation and Boltzmann transport, 5 runs (16 atoms, 42 bands): from 9 s (70 irreducible k-points) to 84 s (2,802 irreducible k-points) on 4 vCPUs (AMD EPYC), summing to 2.5 min.", "BoltzTraP2, band interpolation and Boltzmann transport (16 atoms, 42 bands, 7,568 irreducible k-points): 3.7 min on 32 vCPUs (Intel Xeon).", "Together these used 44 vCPU-hours."]}}